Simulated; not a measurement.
{"title": "Dissociative adsorption, on bare Au(111): N₂H₄ dissociates at a bond to H", "sort": "dissociative adsorption", "process": "Steps of this sort occur in chemical vapour and atomic layer deposition. These molecules and this surface are one of many combinations that were calculated for comparison, and need not be a working process.", "equation": "N₂H₄ → NHNH₂* + H*", "notation": "A star marks what is bound to the surface.", "surface": "bare Au(111)", "molecules": ["N₂H₄, hydrazine"], "series": [{"series": "on several surfaces: N₂H₄ dissociates at a bond to H", "what_changes": "the surface", "here": "bare Au(111)"}, {"series": "on bare Au(111): HY dissociates at a bond to H", "what_changes": "the molecule HY", "here": "N₂H₄"}], "method": {"slab": "The slab was cut from the bulk crystal, with 4 atomic layers. The lowest 2 are held at the bulk's places. The cell has r²SCAN+rVV10's own lattice constants. The slab lacks the real face's herringbone reconstruction. For this record DFT relaxed all but the 32 held atoms of the slab's 64 (Au₆₄), in a periodic cell of 11.60 by 11.60 Å at 120° (1.16 nm²) that is 25 Å high.", "dft": "Plane-wave PAW DFT in our DFT code, with a cutoff of 510 eV (around which the plane waves fade out), a 4×4 mesh of k-points shifted from Γ by 0.5 and 0.5 of a step, Gaussian smearing of 0.2 eV and a dipole correction. Each gas is one molecule in a box, at the same cutoff. Structures were converged on r²SCAN+rVV10's own forces, to 0.03 eV/Å unless a doubt says otherwise, by our optimiser, in which a learned potential only chooses the next point. Each energy is then a single point with a search for lower electronic states, magnetic ones included. The values in rev-vdW-DF2 and RPBE are such single points on r²SCAN+rVV10's structures, and not those methods' own minima or saddles. RPBE has no dispersion term, so can put a state that dispersion binds, as it does a large adsorbed molecule, far too high.", "search": "Paths were searched with the potential PET-MAD (PET-MAD-S 1.6, learned from r²SCAN without spin), with D3(BJ) added. From 2 choices of reacting atoms it relaxed 253 poses with the bonds half made, tried to climb from 33 of them to saddles, and drove the bonds from 20 other starts, and found 18 paths, repeats included. The choices were of these sorts: over one Au atom; with the molecule's H brought to an Au atom bonded to nine Au, and its N to an Au atom bonded to nine Au. A second learned potential made 151 further searches for saddles and relaxed 200 poses of the adsorbed gas. The path that is given began as the second potential's proposal. 7 of the lowest paths were then tried in DFT. The record gives one that runs downhill from the gas if there is one, and otherwise the lowest, preferring those without side reactions. Each saddle has a negative curvature in DFT, and was followed down on both sides. A lower path, or another reaction altogether, may exist. Any barrier between the gas and the path's start wasn't searched for in DFT.", "zero_point_terms": "They are harmonic, from the vibrations of 7 atoms at and around the reacting bonds, with all the others held. Each is for r²SCAN+rVV10's own states, and needn't suit a method whose value is between others.", "warnings": "The optimiser's points go through the program's interface for dynamics, which can warn of a trajectory's energy whenever the search jumps to an unrelated structure. A real change of electronic state at a given structure shows against its single point, and is then listed as a doubt."}, "known_errors": ["This sort of step missed our check against measurements. Against 10 barriers from the gas to the dissociation of H₂, CH₄ and NH₃ on elemental metals, derived from experiments, r²SCAN+rVV10 was off by 0.34 eV on average (55% of their mean size), and too low in 9. Of 24 differences over 0.3 eV between those cases, r²SCAN+rVV10 had the right sign in 24, and was off by 0.26 eV (35%) on average. Most of the references are for a rigid face, where ours relaxes. That of H₂ on Ru is on the way in from the gas, where ours is a later saddle. No precursor was checked.", "In 97 random steps of this kind, searched with one potential, a second search with twice the tries found a path more than 0.1 eV lower, or one with no barrier, in 16, where barriers averaged 0.9 eV. Three slower ones hadn't ended, and neither search can find a mechanism that wasn't among its routes.", "On our structures, mostly of non-metals, VASP's single points repeated 133 of r²SCAN+rVV10's barriers to 0.008 eV on average (1% of their mean size), and 159 reaction energies to 0.012 eV (1%). A finer k-mesh moved such values by under 0.01 eV on average (under 1%), and by 0.17 eV at most.", "Energies are electronic ones, extrapolated to no smearing, with no zero-point, thermal or entropy terms and no spin–orbit coupling. They hold for this slab and coverage, and the slab's size wasn't varied for this case."], "reacting_bonds": {"site_and_mechanism": "over one Au atom", "bonds_to_break": ["H67–N65"], "pairs_that_the_search_drew_together": ["H67–Au64", "N65–Au64"]}, "outcome": "Two saddles were found on the path.", "values": [{"quantity": "barrier", "definition": "The energy of saddle 1 less that of the adsorbed complex. It's the path's largest rise from a minimum to a later saddle. The path itself starts 0.06 eV above the latter, and no barrier between those two was calculated. In RPBE, another of the path's saddles or minima gives a larger value, which is the one given.", "eV": {"r²SCAN+rVV10": 1.72, "rev-vdW-DF2": 1.61, "RPBE": 1.66}, "agreement": "The slab's 2 methods with dispersion span 0.11 eV, or 6% of r²SCAN+rVV10's value.", "zero_point_term_to_add_eV": {"r²SCAN+rVV10": -0.27}}, {"quantity": "saddle's energy from the gas", "definition": "The energy of saddle 1 less that of the reactants apart. It's negative where the saddle lies below the gas's level. In RPBE, another of the path's saddles or minima gives a larger value, which is the one given.", "eV": {"r²SCAN+rVV10": 0.85, "rev-vdW-DF2": 0.87, "RPBE": 1.58}, "agreement": "The slab's 2 methods with dispersion agree on the sign, and span 0.02 eV, or 2% of r²SCAN+rVV10's value. RPBE, without dispersion, has the same sign as r²SCAN+rVV10.", "zero_point_term_to_add_eV": {"r²SCAN+rVV10": -0.21}}, {"quantity": "reverse barrier", "definition": "The energy of saddle 1 less that of the path's end. It's the largest such rise on the way back from the path's end. In RPBE, another of the path's saddles or minima gives a larger value, which is the one given.", "eV": {"r²SCAN+rVV10": 0.31, "rev-vdW-DF2": 0.18, "RPBE": -0.04}, "agreement": "The slab's 2 methods with dispersion span 0.13 eV, or 42% of r²SCAN+rVV10's value. RPBE, without dispersion, has the opposite sign to r²SCAN+rVV10.", "zero_point_term_to_add_eV": {"r²SCAN+rVV10": -0.08}}, {"quantity": "largest rise", "definition": "Each method's own largest rise from one state to a later one, between the reactants and the products, among the states that it calculated. In r²SCAN+rVV10 it's from the adsorbed complex to saddle 1.", "eV": {"r²SCAN+rVV10": 1.72, "rev-vdW-DF2": 1.61, "RPBE": 1.7}, "agreement": "The slab's 2 methods with dispersion span 0.11 eV, or 6% of r²SCAN+rVV10's value.", "zero_point_term_to_add_eV": {"r²SCAN+rVV10": -0.27}}, {"quantity": "adsorption energy", "definition": "The energy of the adsorbed complex less that of the reactants apart. It's negative where the gas binds, before it reacts. Only places near the reacting sites were searched.", "eV": {"r²SCAN+rVV10": -0.87, "rev-vdW-DF2": -0.74, "RPBE": -0.08}, "agreement": "The slab's 2 methods with dispersion agree on the sign, and span 0.13 eV, or 15% of r²SCAN+rVV10's value. RPBE, without dispersion, has the same sign as r²SCAN+rVV10.", "zero_point_term_to_add_eV": {"r²SCAN+rVV10": 0.06}}, {"quantity": "reaction energy", "definition": "The energy of the path's end less that of the reactants apart. It's negative where the step releases energy. The product is the minimum in which this path ends, and may not be the lowest.", "eV": {"r²SCAN+rVV10": 0.53, "rev-vdW-DF2": 0.69, "RPBE": 1.62}, "agreement": "The slab's 2 methods with dispersion agree on the sign, and span 0.16 eV, or 30% of r²SCAN+rVV10's value. RPBE, without dispersion, has the same sign as r²SCAN+rVV10.", "zero_point_term_to_add_eV": {"r²SCAN+rVV10": -0.13}}, {"quantity": "reaction energy to the lowest product found", "definition": "The same equation's energy, to the lowest product of a separate search over sites and conformers, which a learned potential proposed and DFT relaxed. No path to that product was calculated. This case's series take this value. Its route or site, before it relaxed: over one Au atom. In it Au64 is bonded to H67, N65, Au61, Au48, Au60, Au49, Au36 and Au47; N65 is bonded to H68, N66, Au52 and Au64; H67 is bonded to Au59, Au60 and Au64. It's the lower of the two in r²SCAN+rVV10, but in RPBE the product of the plain reaction energy lies lower.", "eV": {"r²SCAN+rVV10": 0.28, "rev-vdW-DF2": 0.55, "RPBE": 1.67}, "agreement": "The slab's 2 methods with dispersion agree on the sign, and span 0.27 eV, or 96% of r²SCAN+rVV10's value. RPBE, without dispersion, has the same sign as r²SCAN+rVV10."}], "rate_constants": {"about": "log₁₀ of rates in s⁻¹ over one saddle at one site, by harmonic transition-state theory. Each takes its method's energies, and r²SCAN+rVV10's quantum vibrations of the atoms that the zero-point terms cover, with those under 50 cm⁻¹ raised to that. The spread is that of the methods with dispersion. It isn't the whole error, since tunnelling, other paths, anharmonic motion and the other atoms' entropy are left out. None is given where a barrier is too low for the theory, or from a molecule that the method binds by under 3kT. They haven't been checked against measurements, and aren't rates of growth or etching.", "tables": [{"of": "From the gas over saddle 1. It's for a free site and an ideal gas at 1 Torr, and holds while adsorbed molecules mostly desorb again. None is given where they would mostly fill the site. In RPBE another saddle or minimum gives a larger rise, so there the step is probably slower.", "rates": [{"celsius": 100, "log10_per_second": {"r²SCAN+rVV10": null, "rev-vdW-DF2": -6.7, "RPBE": -15.3}}, {"celsius": 200, "log10_per_second": {"r²SCAN+rVV10": -4.4, "rev-vdW-DF2": -4.7, "RPBE": -11.4}, "spread_in_decades": 0.3}, {"celsius": 300, "log10_per_second": {"r²SCAN+rVV10": -3.1, "rev-vdW-DF2": -3.3, "RPBE": -8.9}, "spread_in_decades": 0.2}, {"celsius": 400, "log10_per_second": {"r²SCAN+rVV10": -2.1, "rev-vdW-DF2": -2.3, "RPBE": -7.0}, "spread_in_decades": 0.2}]}, {"of": "From the adsorbed complex over saddle 1. The molecule can desorb instead, so this doesn't rank gases by how readily they react. In RPBE another saddle or minimum gives a larger rise, so there the step is probably slower.", "rates": [{"celsius": 100, "log10_per_second": {"r²SCAN+rVV10": -6.6, "rev-vdW-DF2": -5.2, "RPBE": null}, "spread_in_decades": 1.4}, {"celsius": 200, "log10_per_second": {"r²SCAN+rVV10": -2.4, "rev-vdW-DF2": -1.3, "RPBE": null}, "spread_in_decades": 1.1}, {"celsius": 300, "log10_per_second": {"r²SCAN+rVV10": 0.4, "rev-vdW-DF2": 1.3, "RPBE": null}, "spread_in_decades": 0.9}, {"celsius": 400, "log10_per_second": {"r²SCAN+rVV10": 2.4, "rev-vdW-DF2": 3.1, "RPBE": null}, "spread_in_decades": 0.7}]}, {"of": "Backwards from the path's end over saddle 1. In RPBE another saddle or minimum gives a larger rise, so there the step is probably slower.", "rates": [{"celsius": 100, "log10_per_second": {"r²SCAN+rVV10": 10.7, "rev-vdW-DF2": null, "RPBE": null}}, {"celsius": 200, "log10_per_second": {"r²SCAN+rVV10": 11.5, "rev-vdW-DF2": null, "RPBE": null}}, {"celsius": 300, "log10_per_second": {"r²SCAN+rVV10": 12.0, "rev-vdW-DF2": null, "RPBE": null}}]}]}, "notes": ["Where two minima follow each other on the path, the saddle between them wasn't located. They can differ in conformation or in bonding."], "states": {"about": "All of these are r²SCAN+rVV10's, unless a key names another method. An atom's number is its place in the cell, and a bonded neighbour is any atom within about 1.3 times the sum of the covalent radii, which at a saddle can be a mere contact. Energies count from the surface before the step, with any arriving gas far away. An imaginary wavenumber is from DFT's curvature along a direction that the optimiser's model gave, so its size is a lower limit. Stiff vibrations are the harmonic ones above 1300 cm⁻¹, of the atoms around the reacting bonds alone. Atoms' moments are Hirshfeld's. Where a molecule has no bound empty level, its LUMO is a state of its box. A d band's centre is taken from 10 eV below the Fermi level to 5 eV above. The dipole is the whole cell's, and is positive where its positive end is on top.", "in_order": [{"state": "the surface before the step", "is": "a minimum", "bonded_neighbours_Å": {"Au64": "9 Au at 2.90 to 2.92"}, "bader_charges_e": {"Au64": -0.03}, "work_function_eV": 5.26, "d_band_centres_from_the_fermi_level_eV": {"Au64": -3.67}, "dipole_e_Å": -0.01}, {"state": "the arriving gas", "is": "a molecule of N₂H₄", "lengths_Å": {"H67–N65": 1.02}, "stiff_vibrations_per_cm": [1305, 1338, 1673, 1686, 3441, 3453, 3547, 3556], "bonded_neighbours_Å": {"N65": "H68 1.01, H67 1.02, N66 1.43", "H67": "N65 1.02"}, "bader_charges_e": {"N65": -0.69, "H67": 0.33}, "homo_lumo_gap_eV": {"r²SCAN+rVV10": 5.77}}, {"state": "the adsorbed complex", "is": "a minimum off the path, the lowest that was found with the gas whole, which may lie at another site", "energy_eV": -0.87, "lengths_Å": {"H67–N65": 1.02, "N65–Au64": 2.3, "H67–Au64": 2.79}, "stiff_vibrations_per_cm": [1485, 1618, 1671, 3373, 3447, 3455, 3533], "bonded_neighbours_Å": {"Au64": "N65 2.30, 9 Au at 2.89 to 2.96", "N65": "H68 1.02, H67 1.02, N66 1.45, Au64 2.30", "H67": "N65 1.02"}, "bader_charges_e": {"Au64": 0.09, "N65": -0.68, "H67": 0.41, "sum over the atoms from the gas": 0.22}, "work_function_eV": 4.75, "dipole_e_Å": 0.32}, {"state": "the path's start", "is": "a minimum", "energy_eV": -0.81, "lengths_Å": {"H67–N65": 1.02, "H67–Au64": 2.76, "N65–Au64": 2.33}}, {"state": "intermediate 1", "is": "a minimum", "energy_eV": -0.45, "lengths_Å": {"H67–N65": 1.03, "H67–Au64": 2.96, "N65–Au64": 3.84}}, {"state": "saddle 1", "is": "a saddle", "energy_eV": 0.85, "lengths_Å": {"H67–N65": 1.97, "H67–Au64": 1.83, "N65–Au64": 3.51}, "imaginary_wavenumber_per_cm": 221, "stiff_vibrations_per_cm": [1491, 1660, 3379, 3383, 3576], "bonded_neighbours_Å": {"Au64": "H67 1.83, 9 Au at 2.88 to 2.99", "N65": "H68 1.03, N66 1.30", "H67": "Au52 1.81, Au64 1.83"}, "bader_charges_e": {"Au64": -0.01, "N65": -0.36, "H67": 0.01, "sum over the atoms from the gas": 0.25}, "moments_muB": {"cell": 0.51, "Au64": 0.0, "N65": 0.33, "H67": 0.0}, "work_function_eV": 4.77, "dipole_e_Å": 0.31, "other_bonds_since_the_reactants": "Au52–H67 formed"}, {"state": "intermediate 2", "is": "a minimum", "energy_eV": 0.52, "lengths_Å": {"H67–N65": 3.11, "H67–Au64": 1.76, "N65–Au64": 3.85}, "other_bonds_since_the_reactants": "Au52–N65 and Au63–H67 formed"}, {"state": "saddle 2", "is": "a saddle", "energy_eV": 0.6, "lengths_Å": {"H67–N65": 3.14, "H67–Au64": 1.76, "N65–Au64": 3.78}, "imaginary_wavenumber_per_cm": 39, "stiff_vibrations_per_cm": [1470, 1634, 3423, 3469, 3607], "bonded_neighbours_Å": {"Au64": "H67 1.76, 9 Au at 2.83 to 3.13", "N65": "H68 1.02, N66 1.35, Au52 2.25", "H67": "Au64 1.76, Au63 1.79"}, "bader_charges_e": {"Au64": -0.04, "N65": -0.46, "H67": -0.06, "sum over the atoms from the gas": 0.04}, "moments_muB": {"cell": 0.61, "Au64": 0.0, "N65": 0.36, "H67": 0.0}, "work_function_eV": 4.44, "dipole_e_Å": 0.53, "other_bonds_since_the_reactants": "Au52–N65 and Au63–H67 formed"}, {"state": "the path's end", "is": "a minimum", "energy_eV": 0.53, "lengths_Å": {"H67–N65": 3.15, "H67–Au64": 1.77, "N65–Au64": 3.73}, "stiff_vibrations_per_cm": [1468, 1616, 3416, 3435, 3535], "bonded_neighbours_Å": {"Au64": "H67 1.77, 8 Au at 2.81 to 3.02", "N65": "H68 1.02, N66 1.41, Au52 2.17", "H67": "Au64 1.77, Au63 1.79"}, "bader_charges_e": {"Au64": -0.03, "N65": -0.56, "H67": -0.06, "sum over the atoms from the gas": -0.11}, "work_function_eV": 4.62, "dipole_e_Å": 0.41, "other_bonds_since_the_reactants": "Au49–N66, Au52–N65 and Au63–H67 formed"}]}, "structures": {"about": "Positions in Å of the reacting groups and the atoms that hold them, with the vacuum along +z. The slab is periodic in its plane, so two bonded atoms may be printed a cell apart. The minima and saddles are r²SCAN+rVV10's.", "the path's start": "Au49 0.00 6.73 13.10; Au52 1.48 4.18 13.09; Au63 0.01 1.65 13.10; Au64 -1.48 4.19 13.12; N65 -1.30 4.12 15.44; N66 -2.10 5.08 16.15; H67 -0.30 4.22 15.61; H68 -1.59 3.19 15.72; H69 -2.18 5.90 15.55; H70 -1.63 5.36 17.00", "saddle 1": "Au49 -0.03 6.81 13.04; Au52 1.45 4.18 13.17; Au63 -0.01 1.61 13.10; Au64 -1.46 4.20 13.20; N65 0.42 4.98 16.06; N66 0.27 6.28 16.01; H67 0.02 4.23 14.28; H68 1.41 4.78 15.94; H69 -0.68 6.62 16.01; H70 0.99 6.91 15.66", "saddle 2": "Au49 -0.05 6.74 13.08; Au52 1.55 4.20 13.14; Au63 -0.02 1.63 13.20; Au64 -1.58 4.18 13.16; N65 1.46 4.75 15.32; N66 0.49 5.64 15.58; H67 -0.81 2.93 14.14; H68 2.36 5.20 15.54; H69 -0.44 5.26 15.60; H70 0.68 6.43 16.18", "the path's end": "Au49 -0.10 6.75 13.11; Au52 1.56 4.18 13.16; Au63 -0.03 1.62 13.20; Au64 -1.62 4.14 13.12; N65 1.38 4.93 15.19; N66 0.39 5.92 15.23; H67 -0.82 2.93 14.13; H68 2.26 5.40 15.38; H69 -0.49 5.49 15.52; H70 0.62 6.69 15.86"}, "run_times": ["search for the step's paths with the learned potential PET-MAD and D3(BJ) (70 atoms): 3,462 s on 16 vCPUs (AMD EPYC).", "first guesses at the step's saddles with the learned potential PET-MAD and D3(BJ) (70 atoms): 168 s on 16 vCPUs (Intel Xeon).", "searches for saddles and their ends with a learned potential, and not DFT, 3 runs (70 atoms): 23 to 133 s each on one shared H100.", "turning groups about their bonds, with no energies: 2 s on 4 vCPUs (AMD EPYC).", "relaxations with a learned potential, and not DFT, 2 runs (70 atoms): 13 to 54 s each on one shared H100.", "checks of the proposed structures with the learned potential PET-MAD and D3(BJ), 2 runs (70 atoms): 16 to 110 s each on 8 vCPUs (AMD EPYC, Intel Xeon).", "r²SCAN+rVV10 relaxation in our DFT code, with the learned potential PET-MAD choosing the steps, 8 runs (64 to 70 atoms): 105 to 684 s each on 16 vCPUs (AMD EPYC, Intel Xeon).", "r²SCAN+rVV10 single point in our DFT code, with a search for lower electronic states, 14 runs (64 to 70 atoms): 550 to 3,553 s each on 16 vCPUs (AMD EPYC, AMD EPYC 9755, Intel Xeon, Intel Xeon 6975P-C).", "r²SCAN+rVV10 relaxation of a molecule in our DFT code, with the learned potential PET-MAD choosing the steps (6 atoms): 12 s on 8 vCPUs (AMD EPYC).", "r²SCAN+rVV10 single point of a molecule in our DFT code, with a search for lower electronic states (6 atoms): 12 s on 8 vCPUs (AMD EPYC).", "r²SCAN+rVV10 search for saddles and their ends in our DFT code, with the learned potential PET-MAD choosing the steps (70 atoms): 12,453 s on 16 vCPUs (AMD EPYC).", "r²SCAN+rVV10 search for saddles and their ends in our DFT code, with the learned potential PET-MAD choosing the steps (70 atoms): 20,974 s on 32 vCPUs (Intel Xeon).", "r²SCAN+rVV10 single point in our DFT code, with a search for lower electronic states, 6 runs (70 atoms): 357 to 667 s each on 32 vCPUs (AMD EPYC, AMD EPYC 9755, Intel Xeon).", "search for the lowest product with the learned potential PET-MAD and D3(BJ) (70 atoms): 335 s on 16 vCPUs (AMD EPYC).", "rev-vdW-DF2 single point in our DFT code, with a search for lower electronic states, 2 runs (64 to 70 atoms): 309 to 1,034 s each on 16 vCPUs (AMD EPYC, Intel Xeon).", "RPBE single point in our DFT code, with a search for lower electronic states, 2 runs (64 to 70 atoms): 314 to 490 s each on 16 vCPUs (AMD EPYC).", "rev-vdW-DF2 single point of a molecule in our DFT code, with a search for lower electronic states (6 atoms): 9 s on 8 vCPUs (AMD EPYC).", "RPBE single point of a molecule in our DFT code, with a search for lower electronic states (6 atoms): 5 s on 8 vCPUs (AMD EPYC).", "rev-vdW-DF2 single points on 4 structures in our DFT code, with a search for lower electronic states (70 atoms): 1,311 s on 32 vCPUs (AMD EPYC).", "RPBE single points on 4 structures in our DFT code, with a search for lower electronic states (70 atoms): 1,126 s on 32 vCPUs (AMD EPYC).", "r²SCAN+rVV10 force constants by finite differences in our DFT code, 3 runs (64 to 70 atoms): 379 to 2,958 s each on 16 vCPUs (AMD EPYC 9755, Intel Xeon, Intel Xeon 6975P-C).", "r²SCAN+rVV10 force constants by finite differences in our DFT code (6 atoms): 61 s on 8 vCPUs (AMD EPYC).", "r²SCAN+rVV10 force constants by finite differences in our DFT code, 2 runs (70 atoms): 2,301 to 3,318 s each on 32 vCPUs (AMD EPYC, Intel Xeon)."]}